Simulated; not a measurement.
{"formula": "Ca2Co(BO3)2", "space_group": "C2/m", "property": "altermagnetism and spin splitting", "method": {"name": "r²SCAN+U (U = 2.3 eV on Co)", "program": "dft", "known_error": "Its classing of a given order agreed with a second analysis for all 137 antiferromagnets in our tests, so it is as sure as the calculated order and structure."}, "notes": ["In the calculated order, spins are opposed in half of the Co–Co pairs at 5.01 Å and in all at 5.05 Å. The real crystal's pattern can be another.", "The remaining notes are on the crystal's structure and ground state.", "In our tests on oxides, the gap in r²SCAN with a U missed measured ones by 0.5 eV on average, and was about as often too wide as too narrow.", "r²SCAN+U can choose the wrong magnetic order, or give one to a crystal that really has none."], "values": {"is_altermagnet": false, "largest_spin_moment_within_a_sphere_μB": 2.63}, "structure": {"cell": {"a": 8.651, "b": 5.053, "c": 5.929, "beta": 117.69}, "sites": [["Ca", "4i", 0.2029, 0, 0.6832], ["Co", "2a", 0, 0, 0], ["B", "4i", 0.4497, 0, 0.2422], ["O", "4i", 0.2727, 0, 0.1349], ["O", "8j", 0.0439, 0.2663, 0.2944]], "relaxed_in": "r²SCAN+U (U = 2.3 eV on Co)", "starting_structure": "a calculated one from the Alexandria database"}, "ground_state": {"method": "r²SCAN+U", "program": "dft", "energy_above_hull_meV_per_atom": 20, "magnetic_order": "antiferromagnetic"}, "notes_on_the_results": {"notes": ["It isn't an altermagnet, since a translation takes one spin's atoms to the other's, which makes the two spins' bands the same at every k-point. None of the orders that were searched is one."]}}